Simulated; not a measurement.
{"formula": "AgSbSe2F6", "space_group": "C2/c", "property": "Bader charges", "method": {"name": "r²SCAN, with Bader's analysis of the density", "program": "our DFT code", "known_error": "In our tests on over 100 crystals, our DFT code's and VASP's mean charges of an element differed by 0.01 e in the median, and by about 0.3 e at most, in perchlorates, where our DFT code's match a calculation with all the electrons."}, "notes": ["Sites are numbered by element in the order of the structure's list, and are given only where an element's atoms differ by 0.05 e or more.", "A Bader charge is not an oxidation state: in a salt it's usually smaller, and in an alloy it also counts how the atoms share the space.", "Our own script averages the atoms' charges, and gives any maximum of the density on a bond between two like atoms of a non-metal or metalloid to those atoms.", "The values leave out spin–orbit coupling.", "The remaining notes are on the crystal's structure and ground state.", "r²SCAN puts Cu's and Ag's filled d levels too high, so such a compound's gap is typically 1 to 2 eV too narrow, and can close."], "values": {"mean_charges_e": {"Ag": 0.74, "Sb": 3.39, "Se": 0.1, "F": -0.72}, "charges_of_unlike_sites_e": {"Ag1": 0.48, "Ag2": 0.88}, "mean_basin_volumes_Å3": {"Ag": 21.2, "Sb": 8.2, "Se": 28.4, "F": 16.0}}, "structure": {"cell": {"a": 21.846, "b": 10.665, "c": 10.721, "beta": 118.8}, "sites": [["Ag", "4e", 0, 0.026, 0.25], ["Ag", "8f", 0.1686, 0.4756, 0.6555], ["Sb", "4c", 0.25, 0.25, 0], ["Sb", "4d", 0.25, 0.25, 0.5], ["Sb", "4e", 0, 0.4749, 0.25], ["Se", "8f", 0.0461, 0.1727, 0.6067], ["Se", "8f", 0.0673, 0.1616, 0.0873], ["Se", "8f", 0.1045, 0.0285, 0.5332], ["F", "4e", 0, 0.2974, 0.25], ["F", "4e", 0, 0.6524, 0.25], ["F", "8f", 0.0519, 0.4764, 0.4518], ["F", "8f", 0.0846, 0.474, 0.2407], ["F", "8f", 0.1653, 0.2874, 0.5024], ["F", "8f", 0.1694, 0.1514, 0.8953], ["F", "8f", 0.1931, 0.3803, 0.0102], ["F", "8f", 0.2056, 0.1182, 0.3692], ["F", "8f", 0.2251, 0.3644, 0.3469], ["F", "8f", 0.2397, 0.3202, 0.8277]], "relaxed_in": "r²SCAN", "starting_structure": "a measured one from the Crystallography Open Database"}, "ground_state": {"method": "r²SCAN", "program": "our DFT code", "energy_above_hull_meV_per_atom": 0, "magnetic_order": "none"}, "run_times": {"this_property": ["Our DFT code, r²SCAN single point with Bader charges (60 atoms, 36 k-points): 63 s on 16 vCPUs (AMD EPYC)."]}}